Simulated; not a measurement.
{"formula": "Sr3Ni4Sn4", "space_group": "I-43m", "property": "orbital make-up of the electronic states", "method": {"name": "r²SCAN, with Löwdin's projections of the states", "program": "our DFT code", "known_error": "In our tests on 61 crystals, our DFT code and VASP agreed within 0.05 eV on a centre and 1 point on a share nine times in ten, but another choice of orbitals often changes a share by 10 to 60% of itself, and typically moves a centre by 0.1 eV, or by 0.3 for an early metal's d and 0.7 for a metal's p."}, "notes": ["Our DFT code projects the states on free atoms' orbitals, made orthogonal by Löwdin's method, and our own script averages over energy, so counts and shares are approximate.", "A shell's centre is the mean energy of the middle 80% of its filled states, over all its element's atoms, and its marks are the means around their 10% and 90% points. Its count includes its share of the bonds, so a formally empty shell has one too.", "Energies are from the Fermi level, and states are counted down to −12 eV, or −17 for Sn 5s and Sn 5p. A shell may have gaps between its marks, so its centre is a mean and needn't be a level. Weight in a distant band can pull a mark far out, and the centre too.", "Densities of states are of both spins, and are converged to about 5%, except beside narrow peaks and in dips. Those at the Fermi level are averaged over about 0.1 eV, so beside a steep edge they take in its tail.", "The rest of the states lies in shells that aren't named, such as most elements' outer s, or in no orbital, as between the atoms. Most metals' empty p shells aren't projected on, so their neighbours' counts and shares take in part of that weight.", "The empty d shell of Sr is projected on for the shares, and not for the counts.", "The d shell of Sr is wide enough to take in part of the neighbours' states, so its weight at the Fermi level can be too high.", "These states are calculated without spin–orbit coupling, which would split Sn 5p.", "The remaining notes are on the crystal's structure and ground state.", "r²SCAN can give a metal moments that are too large, or that the real one lacks, and can choose the wrong order."], "values": {"filled_shells": {"Ni 3d": {"electrons_per_atom": 8.9, "centre_eV": -1.99, "lower_mark_eV": -3.2, "upper_mark_eV": -1.0}, "Sn 5s": {"electrons_per_atom": 1.6, "centre_eV": -7.71, "lower_mark_eV": -8.9, "upper_mark_eV": -4.3}, "Sn 5p": {"electrons_per_atom": 3.4, "centre_eV": -2.56, "lower_mark_eV": -4.5, "upper_mark_eV": -0.6}}, "states_at_the_fermi_level_per_eV_per_atom": 0.24, "mean_states_per_eV_per_atom_in_ranges_from_the_fermi_level": {"−1.5 to 0 eV": 0.88, "−0.3 to 0 eV": 0.3, "0 to 0.3 eV": 0.61, "0 to 1.5 eV": 0.54}, "shares_at_the_fermi_level_percent": {"Sn 5p": 37, "Ni 3d": 31, "Sr 4d": 24, "Sn 5s": 2, "the rest": 5}, "states_at_the_fermi_level_per_eV_per_atom_of_its_element": {"Sr 4d": 0.22, "Ni 3d": 0.21, "Sn 5s": 0.015, "Sn 5p": 0.25}}, "structure": {"cell": {"a": 7.899}, "sites": [["Sr", "6b", 0, 0.5, 0.5], ["Ni", "8c", 0.1182, 0.1182, 0.1182], ["Sn", "8c", 0.3039, 0.3039, 0.3039]], "relaxed_in": "r²SCAN", "starting_structure": "a calculated one from the Alexandria database"}, "ground_state": {"method": "r²SCAN", "program": "our DFT code", "energy_above_hull_meV_per_atom": 50, "magnetic_order": "ferromagnetic"}, "notes_on_the_results": {"notes": ["Within 1.5 eV of the Fermi level the density of states, per eV and atom and averaged over about 0.1 eV, is highest (2.36) at the lower end of that range. Within 1.5 eV of the Fermi level it is lowest (0.24) at the Fermi level."]}, "run_times": {"this_property": ["Our DFT code, r²SCAN single point with density of states, 2 runs (11 atoms, 7×7×7 k-mesh, 12×12×12 k-mesh for the density of states, spin-polarised): 60 to 61 s each on 16 vCPUs (AMD EPYC).", "Of these, the runs added for the analysis of the shells (methods run: r²SCAN) used 16 vCPU-minutes.", "Of these, the runs added for the analysis of the Fermi level (methods run: r²SCAN) used 16 vCPU-minutes.", "A calculation may also rest on runs that weren't added for it."]}}